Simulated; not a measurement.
{"formula": "LaRh3Bi2", "space_group": "P2_1/m", "property": "optical response and colour of a metal", "method": {"name": "r²SCAN", "program": "dft", "known_error": "In our tests on 21 metals, its reflectance near 633 nm missed the measured one by 4 percentage points in the median, but by 19 to 28 in copper, TiN and AuAl₂, and in an earlier test by 38 in VN."}, "notes": ["The spectrum is that of independent particles, without local fields or spin–orbit coupling. The free electrons' damping isn't calculated, but taken as 0.1 eV. The transitions between bands are smeared by 0.1 eV, and their lifetimes, which would smooth peaks and dips, are left out.", "A reflectance is a flat surface's at normal incidence, and the colour is that of its mirror reflection in daylight. They and ε are means over polarisations. The film is free-standing and has that mean ε, and the sunlight is AM1.5G. The sphere is far smaller than the wavelength, and a value for a range is a mean over photon energy. The dip is the lowest clear local minimum from 390 to 750 nm, and its place is only rough.", "r²SCAN misplaces the f levels of La, so the transitions from or to them are unreliable.", "The lowest plasmon is taken as the first energy at which ε₁ rises through zero with an ε₂ under 2, or under 5 if that zero is sharp. The strongest peak of energy loss can lie far higher. Over 8 eV ε₁ often grazes zero, so the plasmon can be many eV wide, and another zero could have counted. Its energy hasn't been tested against measurement."], "structure": {"cell": {"a": 4.788, "b": 5.175, "c": 10.617, "beta": 91.07}, "sites": [["La", "2e", 0.2407, 0.25, 0.2167], ["Rh", "2e", 0.2573, 0.25, 0.6116], ["Rh", "2e", 0.7656, 0.25, 0.7413], ["Rh", "2e", 0.8019, 0.25, 0.0169], ["Bi", "2e", 0.2783, 0.25, 0.8782], ["Bi", "2e", 0.752, 0.25, 0.4816]], "relaxed_in": "r²SCAN", "starting_structure": "a calculated one from the Alexandria database"}, "values": {"unscreened_plasma_energy_of_free_electrons_eV": 3.63, "least_unscreened_plasma_energy_over_polarisations_eV": 2.37, "polarisation_of_plasmon_and_onset": "in the direction in which the crystal conducts best", "lowest_plasmon_eV": 11.6, "interband_onset_eV": null, "reflectance_percent": {"450 nm": 42, "550 nm": 44, "633 nm": 50, "650 nm": 51}, "permittivity_at_633_nm": {"ε1": -0.67, "ε2": 15}, "dip_in_reflectance": {"wavelength_nm": 480, "reflectance_percent": 40}, "interband_ε2": {"0.5 eV": 61, "0.75 eV": 40, "1 eV": 27, "1.25 eV": 24, "1.5 eV": 21, "2 eV": 14, "3 eV": 13, "5 eV": 9.1}, "plasmonic_quality_−ε1/ε2_at_633_nm": 0.05, "colour_CIELAB": {"L*": 73, "a*": 4, "b*": 4, "C*": 5}, "sunlight_absorbed_by_an_opaque_piece_percent": 46, "daylight_through_a_10_nm_film_percent": 34, "width_of_hyperbolic_range_eV": 0.0, "absorption_of_a_small_sphere_in_water_um2_per_um3": {"400 to 700 nm": 16, "700 to 1350 nm": 6.4}, "mean_interband_ε2_from_800_to_2500_nm": 32}, "ground_state": {"method": "r²SCAN", "program": "dft", "energy_above_hull_meV_per_atom": 68, "magnetic_order": "none"}, "notes_on_the_results": {"notes": ["The free electrons' plasma energy is 3.63 eV (4.2 along a, 4.0 along b and 2.4 along c). The plasmon is given for light polarised in the direction in which the crystal conducts best. That polarisation's ε₁ first rises through zero at 2.04 eV, but with an ε₂ of 12 that is too damped to count as a plasmon. The lowest zero that is sharp, or has little loss, is the plasmon at 11.60 eV.", "For light polarised in the direction in which the crystal conducts best, the ε₂ of the transitions between bands is already over 1 at 0.3 eV, the lowest energy that is looked at, so no onset is given. A clear window, in which it stays under 1 just above the plasmon, is looked for only where the plasmon lies under 5 eV.", "At 633 nm, by axis, ε is −2.3 + 17i at 22° from c, −0.96 + 13i at 21° from a and 1.3 + 15i along b. Depending on the polarisation, the reflectance runs from 47 to 54%, a contrast of 6 points by the unrounded values.", "The absorption of a small sphere of it in water has no strong, clear peak between 0.5 and 5 eV, but rises to 54 μm² per μm³ by 5 eV. The sphere's plasmon needs ε₁ near −3.5 and a small ε₂.", "From 0.46 eV to 1.59 eV, ε₁ is negative for one polarisation and positive for another, and that is the widest of several such stretches. But to count as hyperbolic it has to be larger in size than ε₂ in both, and no such range is 0.05 eV wide. Within that stretch it comes nearest at 1.24 eV, where ε is −14 + 27i along b and 11 + 25i nearly perpendicular to the ab plane."]}, "run_times": {"this_property": ["r²SCAN single point with independent-particle optics (12 atoms, 216 k-points, 225 bands, k·p interpolation between the k-points): 2.5 min on 16 vCPUs (Intel Xeon)."]}}